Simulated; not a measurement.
{"formula": "Li3AlGeO5", "space_group": "Pna2_1", "property": "band gap under pressure", "method": {"name": "r²SCAN, from cells of slightly less and more volume with the shape and atoms relaxed, at 0 K", "program": "dft", "known_error": "In our tests of r²SCAN on nine mostly stiff crystals without moments, the gap's dE/d ln V was on average 1.0 eV from the measured one and its dE/dP 7 meV per GPa, though a soft crystal's error per GPa can be many times that."}, "notes": ["The remaining notes are on the crystal's structure and ground state.", "The gap in r²SCAN is typically 20 to 30% too narrow, by our tests."], "values": {"gap_slope_with_pressure_meV_per_GPa": 43.4, "gap_slope_with_log_volume_eV": -3.7, "least_direct_gap_slope_with_log_volume_eV": -2.85, "hydrostatic_bulk_modulus_GPa": 85.2}, "structure": {"cell": {"a": 5.381, "b": 15.744, "c": 4.874}, "sites": [["Li", "4a", 0.1607, 0.0036, 0], ["Li", "4a", 0.1652, 0.1987, 0.0027], ["Li", "4a", 0.1798, 0.5991, 0.0026], ["Al", "4a", 0.1738, 0.7983, 0.0033], ["Ge", "4a", 0.1604, 0.4029, 0.9987], ["O", "4a", 0.1396, 0.2113, 0.4079], ["O", "4a", 0.1471, 0.6032, 0.4003], ["O", "4a", 0.1831, 0.9928, 0.3965], ["O", "4a", 0.1851, 0.8094, 0.3674], ["O", "4a", 0.1877, 0.3909, 0.3634]], "relaxed_in": "r²SCAN", "starting_structure": "a calculated one from the Materials Project"}, "ground_state": {"method": "r²SCAN", "program": "dft", "energy_above_hull_meV_per_atom": 0, "band_gap_eV": 4.9, "magnetic_order": "none"}, "notes_on_the_results": {"notes": ["With 2% less and more volume (steps of 0.02 in ln V), and the shape and atoms relaxed, the pressure changes by +1.79 and −1.62 GPa, which is a bulk modulus of 85.2 GPa. Each 1% of volume changes a by 0.29%, b by 0.38% and c by 0.33%.", "The r²SCAN gap changes by +75 meV when squeezed and by −73 meV when stretched, so dE/d ln V is −3.70 eV and dE/dP is 43.4 meV per GPa.", "The least direct gap changes by +58 meV when squeezed and by −56 meV when stretched, so its dE/d ln V is −2.85 eV and its dE/dP is 33.5 meV per GPa."]}, "run_times": {"this_property": ["r²SCAN relaxation in a fixed cell, 8 runs (40 atoms, 100 k-points): from 20 s (1 step) to 47 s (5 steps) on 16 vCPUs (AMD EPYC), summing to 4.5 min.", "r²SCAN single point with band energies, 3 runs (40 atoms, 24 k-points, bands at 49 k-points): 17 to 19 s each on 16 vCPUs (AMD EPYC), summing to 54 s.", "Together these used 86 vCPU-minutes."]}}